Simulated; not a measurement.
{"formula": "La4Mn3Sb8", "space_group": "I-42m", "property": "relaxed structure and formation energy", "method": {"name": "r²SCAN+rVV10", "program": "dft"}, "notes": ["A learned potential took the relaxation's first steps, and DFT finished it. No distortion of lower symmetry was looked for, except any that an order of spins or orbitals brings, so the crystal may be unstable against one.", "The values with spin–orbit coupling rest on a further run, with no atom moved and the spins started along c. All the others leave it out.", "The hull is built from a list of measured and predicted phases of these elements, in the same method. Most of those were relaxed by a learned potential and then loosely by DFT, which in a few left the potential's cell as it was.", "In our tests the cohesive energies of 22 transition metals missed by 0.4 eV per atom on average, and a compound carries its elements' errors in proportion.", "The states at the Fermi level are averaged over about 0.1 eV.", "A label such as Mn1 counts that element's sites, in the structure's order.", "The relaxed crystal is itself among the listed phases, one from the Materials Project.", "r²SCAN+rVV10 can give a metal moments that are too large, or that the real one lacks, and can choose the wrong order."], "caution": "Some of these results are doubtful; see the notes after them.", "values": {"formation_energy_eV_per_atom": -0.919, "energy_above_hull_meV_per_atom": 0, "cohesive_energy_eV_per_atom": 4.23, "band_gap_eV": 0.0, "states_at_fermi_level_per_eV_per_atom": 0.29, "unenhanced_sommerfeld_coefficient_mJ_per_K2_per_mol_of_atoms": 0.69, "density_g_per_cm3": 6.74, "volume_Å3_per_atom": 27.83, "magnetic_order": "ferrimagnetic", "kind_of_order_is_decided_in_this_method": false, "net_moment_μB_per_formula_unit": 4.65, "formation_energy_with_spin_orbit_eV_per_atom": -0.92, "band_gap_with_spin_orbit_eV": 0.0, "states_at_fermi_level_with_spin_orbit_per_eV_per_atom": 0.3, "dimensions_of_bonding": 3, "is_polar": false, "nearest_neighbours_Å": {"Mn–Sb": 2.74, "Sb–Sb": 3.11, "La–Sb": 3.33}, "neighbours": {"La": "8 Sb (1 at 3.33, 3 at 3.34 and 4 at 3.35 Å) and 3 Mn at 3.63 Å", "Mn1": "4 Sb at 2.74 Å, 4 Mn at 3.11 Å and 4 La at 3.63 Å", "Mn2": "4 Sb at 2.74 Å, 2 Mn at 3.11 Å and 4 La at 3.63 Å", "Sb1": "4 Sb at 3.11 Å and 4 La at 3.34 Å", "Sb2": "4 Sb at 3.11 Å and 4 La (2 at 3.33 and 2 at 3.34 Å)", "Sb3": "3 Mn at 2.74 Å and 4 La at 3.35 Å"}, "lowest_mixture_of_other_formulas": [{"formula": "LaSb", "space_group": "Fm-3m", "share_of_atoms": 0.4, "formation_energy_eV_per_atom": -1.52, "structure_is_from": "the Materials Project"}, {"formula": "MnSb", "space_group": "P6_3/mmc", "share_of_atoms": 0.4, "formation_energy_eV_per_atom": -0.24, "structure_is_from": "the Materials Project"}, {"formula": "LaSb2", "space_group": "Cmce", "share_of_atoms": 0.2, "formation_energy_eV_per_atom": -1.043, "structure_is_from": "the Materials Project"}], "energy_above_that_mixture_meV_per_atom": -7}, "structure": {"cell": {"a": 6.215, "c": 21.615}, "sites": [["La", "8i", 0.2491, 0.2491, 0.1338], ["Mn", "2a", 0, 0, 0], ["Mn", "4c", 0, 0.5, 0], ["Sb", "4d", 0, 0.5, 0.25], ["Sb", "4e", 0, 0, 0.2502], ["Sb", "8i", 0.2495, 0.2495, 0.4243]], "relaxed_in": "r²SCAN+rVV10", "before_relaxation": {"source": "a calculated one from the Alexandria database", "space_group": "I-42m", "cell": {"a": 6.262, "c": 21.188}, "sites": [["La", "8i", 0.2489, 0.2489, 0.1304], ["Mn", "2a", 0, 0, 0], ["Mn", "4c", 0, 0.5, 0], ["Sb", "4d", 0, 0.5, 0.25], ["Sb", "4e", 0, 0, 0.2501], ["Sb", "8i", 0.2487, 0.2487, 0.4264]]}}, "notes_on_the_results": {"notes": ["The formation energy is relative to double hcp La, antiferromagnetic δ-Mn (lower in r²SCAN+rVV10 than its usual form) and rhombohedral Sb.", "Another structure of this formula, one from the Materials Project in space group P-4m2, lies 32 meV per atom above the crystal.", "The magnetic order is undecided, since the lowest states are too close to rank with confidence.", "Its electrons could fill whole bands, but these overlap the next by at least 1.06 eV."], "on_the_method": {"known_error": "On compounds with a large volume per atom in our tests, it missed measured formation enthalpies by 0.06 eV per atom and volumes by 1.7% on average. Its competing phases and elements may have used any of our builds. Put on one zero, their energies agreed within 0.13 meV per atom in nine of ten, but about one magnetic run in fifty ended in another state."}}, "run_times": {"relaxation_and_ground_state": ["The learned potential PET-OMat, first guess at the structure, which DFT may not use (15 atoms): 9 s on 4 vCPUs (AMD EPYC).", "r²SCAN+rVV10 single point (15 atoms, 32 k-points, spin-polarised): 39 s on 4 vCPUs (AMD EPYC).", "r²SCAN+rVV10 single point, 11 runs (spin-polarised): from 16 s (15 atoms, 128 k-points, light settings) to 78 s (30 atoms, 128 k-points) on 16 vCPUs, summing to 6.3 min.", "r²SCAN+rVV10 relaxation, 3 runs (spin-polarised): from 45 s (15 atoms, 100 k-points, 6 steps) to 66 s (30 atoms, 50 k-points, 5 steps) on 16 vCPUs, summing to 2.6 min.", "r²SCAN+rVV10 single point with band energies (15 atoms, 256 k-points, bands at 60 k-points, spin-polarised): 51 s on 16 vCPUs (AMD EPYC).", "r²SCAN+rVV10 single point with density of states (15 atoms, 75 k-points, 600-point k-mesh for the density of states, spin-polarised): 30 s on 16 vCPUs (AMD EPYC).", "r²SCAN+rVV10+SOC single point with density of states (15 atoms, 75 k-points, 600-point k-mesh for the density of states): 1.7 min on 16 vCPUs (AMD EPYC).", "Together these used 3.2 vCPU-hours."]}}